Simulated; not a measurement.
{"formula": "CaMg2N2", "space_group": "P-3m1", "property": "point defect", "of": {"defect": "Ca on Mg's site"}, "method": {"name": "r²SCAN supercell at one k-point, searched from several starting structures in PBEsol, relaxed in VASP, given its energies by single points in our DFT code, corrected for its size, and set against HSE06's band edges", "program": "VASP 6.6.1 for the supercells' structures, with our DFT code for their energies, our DFT code for the band edges and the permittivity, and pydefect 0.10.1 for the correction", "known_error": "This sort of defect wasn't checked systematically, but donors' levels deeper than 0.1 eV were 0.4 eV from measured ones on average, and anion vacancies' 0.6 eV, and localised holes were up to 0.8 eV too deep; formation energies were 0.5 eV off for Schottky and Frenkel pairs, nearly all in halides, and a like calculation of neutral oxygen vacancies was 0.8 eV off. All those tests but the oxygen vacancies' had VASP's energies for the supercells, and not our DFT code's. The cells weren't relaxed again in our DFT code, which would usually change the energies only slightly."}, "notes": ["Charges from +2 to −2 were calculated, in a supercell of 90 atoms whose images lie 10.6 Å apart. There, at one mean-value k-point, away from Γ, VASP relaxed 17 defect structures with PBEsol, and then, with r²SCAN, the best at each charge that the defect held. A relaxation stops, often at its first step in the second functional, once it is predicted to gain under 4 meV more in the first or 8 meV in the second, and that gain is counted. One that runs out of steps may have up to 50 meV left. The size correction (after Kumagai and Oba) uses a static permittivity of 13 to 21 by axis.", "Aligned by the mean electrostatic potential, HSE06's valence-band top lies 0.53 eV below r²SCAN's, and its conduction-band bottom 0.04 eV below r²SCAN's, whose gap is 2.77 eV with the supercell's settings. Unless it is said below, a deep level stays put while those edges move, so its depth changes by that edge's shift.", "N₂ is taken as no richer than at 1000 K and 1 bar, and all else is at 0 K.", "An electron that might trap itself beside it wasn't sought. Only the nearest neighbours are listed, so longer bonds may be left out. HSE06 often makes so wide a gap too narrow, by a few tenths of an eV or, in the widest, by over 2 eV, so levels may lie further from one edge or both than is given, and one just inside the true gap may be missed. The edges' error also passes into the formation energies of charged states, and of those with a shallow or localised carrier.", "The remaining notes are on the crystal's structure and ground state.", "The gap in r²SCAN is typically 20 to 30% too narrow, by our tests."], "caution": "Some of these results are doubtful; see the notes after them.", "structure": {"cell": {"a": 3.53, "c": 6.056}, "sites": [["Ca", "1a", 0, 0, 0], ["Mg", "2d", "1/3", "2/3", 0.3598], ["N", "2d", "1/3", "2/3", 0.7331]], "relaxed_in": "r²SCAN", "starting_structure": "a calculated one from the Materials Project"}, "values": {"host_band_gap_eV": 3.25, "stable_charges": [1, 0], "transition_levels": [{"charges": "+1/0", "above_valence_band_eV": 0.22, "below_conduction_band_eV": 3.04}], "formation_energy_with_fermi_level_at_valence_band_top_eV": {"+1": 0.57, "0": 0.79}, "formation_energy_with_fermi_level_in_mid_gap_eV": 0.79, "growth_for_these_energies": {"favours_the_defect": "most", "chemical_potentials_from_elements_at_0_K_eV": {"Ca": -0.62, "Mg": -0.69}, "in_equilibrium_with": ["solid Ca₃N₂ from the Materials Project"]}, "opposite_growth": {"chemical_potentials_from_elements_at_0_K_eV": {"Ca": -0.32, "Mg": -0.04}, "in_equilibrium_with": ["solid Mg₃N₂ from the Materials Project"], "adds_to_formation_energy_eV": 0.36}, "unpaired_electrons": {"+1": 1, "0": 0}}, "ground_state": {"method": "r²SCAN", "program": "our DFT code", "energy_above_hull_meV_per_atom": 0, "magnetic_order": "none"}, "notes_on_the_results": {"notes": ["The formation energies and levels are from single points in our DFT code with r²SCAN, at the same k-point, on the structures that VASP relaxed: the perfect cell's and the defect's at charges of +2 and 0, and also as the trapped hole distorts it. The elements' energies are our DFT code's too, as the chemical potentials are. The structures, the spins, the orbitals that decide which states count and the relaxation that follows a capture are VASP's. So are r²SCAN's own gap and band edges above.", "At the level (+1/0) the hole is localised on a single N (one with 4 Ca and 3 Mg neighbours), though it is at the point of spreading. Its energy is taken from the orbital that it empties, in the distorted cell with that orbital filled, since r²SCAN would spread it out, and moves with the valence-band top from r²SCAN to HSE06.", "At a charge of 0, it has 4 N at 2.27 to 2.41 Å and 3 Mg at 2.74 Å, where Mg had 4 N at 2.11 to 2.26 Å and 3 Mg at 2.65 Å. At a charge of +1 the defect has the localised hole. 50% of its orbital is on one N, with 25% in all on two more N and 9% on one Ca nearby. The first N's 3 bonds to Mg, of 2.07 to 2.32 Å, change by between −0.03 and +0.04 Å, and its 4 bonds to Ca, of 2.28 to 2.70 Å, change by between −0.03 and +0.25 Å.", "At a charge of +1 the defect can capture an electron from the conduction-band bottom, which frees 3.03 eV. Its luminescence isn't settled, since no structure was found in which the atoms are at rest and the carrier is still tightly trapped in the same way.", "With the Fermi level at the valence-band top, the formation energy is 3.85 eV at a charge of +2. By these runs that charge is never stable, and in a larger cell the defect may not keep it."]}, "run_times": {"this_property": ["Our DFT code, r²SCAN single point (5 atoms, 196 k-points): 4 s on 4 vCPUs (AMD EPYC).", "Our DFT code, HSE06 single point with band energies (5 atoms, 196 k-points, bands at 2 k-points): 14 s on 16 vCPUs (AMD EPYC).", "Our DFT code, r²SCAN single point with band energies (5 atoms, 320 k-points, bands at 4 k-points): 5 s on 4 vCPUs (AMD EPYC).", "Our DFT code, r²SCAN DFPT Γ-point phonons, permittivity and Born charges with their ground state (5 atoms, 288 k-points, further k-points of its own for the field's response): 13 s on 16 vCPUs (AMD EPYC).", "pydefect, finite-size charge corrections, 18 runs: 2 to 7 s each on 4 vCPUs, summing to 52 s.", "Our DFT code, r²SCAN single point, 4 runs (90 atoms, 1 k-point): from 32 s to 75 s on 4 vCPUs (Intel Xeon), summing to 3.2 min.", "Our DFT code, r²SCAN single point with band energies (5 atoms, 320 k-points, bands at 28 k-points): 21 s on 4 vCPUs (Intel Xeon).", "Its runs, timed or not, include those on the perfect crystal, and any on an element, but not those behind its hull of competing phases."]}}